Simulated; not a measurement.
{"formula": "Rh5Pd", "space_group": "Cmmm", "property": "optical response and colour of a metal", "method": {"name": "r²SCAN", "program": "dft", "known_error": "In our tests on 21 metals, its reflectance near 633 nm missed the measured one by 4 percentage points in the median, but by 19 to 28 in copper, TiN and AuAl₂, and in an earlier test by 38 in VN."}, "notes": ["The spectrum is that of independent particles, without local fields or spin–orbit coupling. The free electrons' damping isn't calculated, but taken as 0.1 eV. The transitions between bands are smeared by 0.1 eV, and their lifetimes, which would smooth peaks and dips, are left out.", "A reflectance is a flat surface's at normal incidence, and the colour is that of its mirror reflection in daylight. They and ε are means over polarisations. The film is free-standing and has that mean ε, and the sunlight is AM1.5G. The sphere is far smaller than the wavelength, and a value for a range is a mean over photon energy. The dip is the lowest clear local minimum from 390 to 750 nm, and its place is only rough.", "The lowest plasmon is taken as the first energy at which ε₁ rises through zero with an ε₂ under 2, or under 5 if that zero is sharp. The strongest peak of energy loss can lie far higher. Over 8 eV ε₁ often grazes zero, so the plasmon can be many eV wide, and another zero could have counted. Its energy hasn't been tested against measurement."], "values": {"unscreened_plasma_energy_of_free_electrons_eV": 7.36, "least_unscreened_plasma_energy_over_polarisations_eV": 6.78, "polarisation_of_plasmon_and_onset": "along c", "lowest_plasmon_eV": 8.81, "interband_onset_eV": null, "reflectance_percent": {"450 nm": 78, "550 nm": 81, "633 nm": 83, "650 nm": 83}, "permittivity_at_633_nm": {"ε1": -37, "ε2": 30}, "dip_in_reflectance": {"wavelength_nm": 420, "reflectance_percent": 76}, "interband_ε2": {"0.5 eV": 222, "0.75 eV": 96, "1 eV": 67, "1.25 eV": 55, "1.5 eV": 45, "2 eV": 27, "3 eV": 16, "5 eV": 3.9}, "plasmonic_quality_−ε1/ε2_at_633_nm": 1.2, "colour_CIELAB": {"L*": 92, "a*": 1, "b*": 3, "C*": 3}, "sunlight_absorbed_by_an_opaque_piece_percent": 16, "daylight_through_a_10_nm_film_percent": 11, "width_of_hyperbolic_range_eV": 0.0, "absorption_of_a_small_sphere_in_water_um2_per_um3": {"400 to 700 nm": 6.5, "700 to 1350 nm": 1.4}, "mean_interband_ε2_from_800_to_2500_nm": 82}, "structure": {"cell": {"a": 3.814, "b": 11.47, "c": 3.817}, "sites": [["Rh", "2a", 0, 0, 0], ["Rh", "4i", 0, 0.3314, 0], ["Rh", "4j", 0, 0.1704, 0.5], ["Pd", "2c", 0.5, 0, 0.5]], "relaxed_in": "r²SCAN", "starting_structure": "a calculated one from the Alexandria database"}, "ground_state": {"method": "r²SCAN", "program": "dft", "energy_above_hull_meV_per_atom": 57, "magnetic_order": "none"}, "notes_on_the_results": {"notes": ["The free electrons' plasma energy is 7.36 eV (7.5 along a, 6.8 along b and 7.8 along c). The plasmon is given for light polarised along c, where the crystal conducts best. With the transitions between bands, the lowest plasmon lies at 8.81 eV, where that polarisation's ε₁ rises through zero and ε₂, with the free electrons' part, is 1.2.", "For light polarised along c, the ε₂ of the transitions between bands is already over 1 at 0.3 eV, the lowest energy that is looked at, so no onset is given. A clear window, in which it stays under 1 just above the plasmon, is looked for only where the plasmon lies under 5 eV.", "The absorption of a small sphere of it in water has no strong, clear peak between 0.5 and 5 eV, but rises to 95 μm² per μm³ by 5 eV. The sphere's plasmon needs ε₁ near −3.5 and a small ε₂."]}, "run_times": {"this_property": ["r²SCAN single point with independent-particle optics (6 atoms, 756 k-points, 378-point k-mesh for the optics, 113 bands, k·p interpolation between the k-points): 63 s on 4 vCPUs (AMD EPYC)."]}}